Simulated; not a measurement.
{"property": "adsorption energy", "adsorbate": "SiH2(NHtBu)2", "adsorbate_name": "bis(tert-butylamino)silane", "adsorbate_formula": "C8H22N2Si", "surface": "bare anatase TiO₂(101)", "series": ["Adsorption of the disubstituted silanes, SiH2X2, on bare anatase TiO₂(101), changing the group X", "Adsorption of SiH2(NHtBu)2 on bare oxides, changing the oxide"], "definition": "The energy of the slab with one adsorbate, less those of the relaxed clean slab and the free adsorbate, so that a negative one means binding. It has no zero-point, thermal or spin–orbit term.", "method": "Plane-wave PAW DFT, with a dipole correction and Gaussian smearing of 0.01 eV, extrapolated to none. r²SCAN+rVV10 relaxed the slabs at a cutoff of 570 eV with the Γ point. rev-vdW-DF2, RPBE-D3, HSE06-D3 and ωB97M-V are self-consistent single points on those structures, at 510 eV (570 for ωB97M-V). D3 is the dftd3 library's, with zero damping for RPBE and Becke–Johnson damping for HSE06. The free adsorbate is in a box, at Γ, relaxed from a conformer that the learned potential OrbMol chose. The DFT code's cutoffs are the middle of a smooth edge, and its single points have its search for lower electronic states. The slab's runs have no spin, and that with the adsorbate was tested for a magnetic state.", "slab": "The slab was cut from the bulk crystal, with 4 corrugated layers, of which the lowest is held. Its back is bare and relaxed. Its pattern was then repeated in a wider cell. Its cell has 160 O and 80 Ti, and one adsorbate on one side, which is 0.52 per nm².", "search": "The learned potential PET-MAD with D3 and another learned potential proposed poses from 240 starts and 48 further moves. DFT took a few steps in 10 trials, and went on to relax 3. The search was for the whole molecule, and didn't look for its reactions, whose products may lie much lower. Starts were put in contact, so a barrier may lie between the gas and a structure here.", "known_errors": "Against 25 measured energies of small molecules on bare MgO, TiO₂ and ZnO, r²SCAN+rVV10 passed our check. It missed them by 0.12 eV on average (20% of their mean), always binding too strongly, and changes between like cases by 0.08 eV (23%). The other methods' errors in the energies were 9% in rev-vdW-DF2, 17% in RPBE-D3, 24% in HSE06-D3 and 19% in ωB97M-V. None of those adsorbates had Si, so this case counts as unchecked. In 76 adsorptions of molecules on silicon and, less often, its oxide and nitride, mostly weak ones, the mean differences from our values corrected to CCSD(T) were 8% (0.05 eV) for r²SCAN+rVV10, 10% for rev-vdW-DF2, 12% for ωB97M-V, 15% for RPBE-D3 and 17% for HSE06-D3. In 70 random cases, two searches that were at least as thorough as this one differed by over 0.05 eV in five (by up to 1.2 eV, or about 50%), and in a sixth only one of them found a minimum with the molecule whole. So a lower structure is missed in a few per cent or more. In 25 cases, 1.3 to 2 times the area moved the energy by 0.02 eV on average (1%), and 0.19 at most. In 27 cases on nine crystalline faces, a slab half as thick again moved it by 0.01 eV on average (1%) and 0.08 at most, but on rutile TiO₂(110) the thickness moved it by up to 0.3 eV (12%).", "doubts": ["Some of these results are doubtful; see the notes after them."], "adsorption_energy_eV": {"r²SCAN+rVV10": -1.51, "rev-vdW-DF2": -1.22, "RPBE-D3": -1.41, "HSE06-D3": -1.74, "ωB97M-V": -1.63}, "agreement": "The 5 functionals agree on the sign. They span 0.52 eV, or 34% of r²SCAN+rVV10's value.", "lower_product_from_another_start": {"about": "So in r²SCAN+rVV10 the whole adsorbate is at best metastable. The barrier to this wasn't calculated and may be high, and other products may lie lower.", "mesh": "This state may have a partly filled band, so it and the clean slab also had single points with a Γ-centred 3×3 mesh. Those raise its energy in r²SCAN+rVV10 by 0.16 eV (8% of the first value), and give the values here. A rise from filling a band belongs to this coverage, and would be smaller for a more dilute adsorbate.", "binding": "Its Si is bonded to 1 O of the surface. It has rearranged. Within the adsorbate 1 Si–H bond opened and 1 N–H bond formed.", "energy_from_the_same_zero_eV": {"r²SCAN+rVV10": -1.91, "rev-vdW-DF2": -1.84, "RPBE-D3": -1.94, "HSE06-D3": null, "ωB97M-V": null}, "why_null": {"HSE06-D3": "It was run only on the first mesh, which is too coarse for this state.", "ωB97M-V": "This state may have a partly filled band, which a hybrid with full exchange at long range doesn't suit."}, "the_same_on_the_first_mesh_which_is_too_coarse_eV": {"r²SCAN+rVV10": -2.07, "rev-vdW-DF2": -2.0, "RPBE-D3": -2.1, "HSE06-D3": -1.74, "ωB97M-V": null}}, "log10_of_the_desorption_rate_per_s": {"about": "Only an estimate, which takes the binding energy for the barrier. Its prefactor of 1e16 per second is assumed, and could be off by two or three powers of ten. Each 0.1 eV of error in the energy is about another, and r²SCAN+rVV10 mostly binds too strongly, so the true rate is probably higher, and may lie outside the range. A reaction may come first.", "150 °C": {"r²SCAN+rVV10": -2, "range_over_the_functionals": [-5, 1]}, "300 °C": {"r²SCAN+rVV10": 3, "range_over_the_functionals": [1, 5]}}, "in_r²SCAN+rVV10": {"geometry": {"about": "A bond here is a distance within 0.4 Å of the sum of two covalent radii, or 0.3 Å with H.", "binding": "2 of its N are each bonded to 1 Ti of the surface.", "bonds_to_the_surface": {"adsorbate N (which had bonds to 1 C, 1 H and 1 Si) to surface Ti (which had bonds to 5 O)": {"ang": [2.39, 2.39], "bond_index_ICOBI": [0.29, 0.29]}}, "height_of_its_lowest_N_over_the_outermost_O_ang": 1.51, "its_most_changed_bonds_free_and_adsorbed_ang": {"Si–N": [[1.712, 1.799], [1.72, 1.799]], "C–N": [[1.468, 1.538], [1.469, 1.538]], "Si–H": [[1.484, 1.465], [1.489, 1.471]]}, "largest_move_in_the_slab_but_for_H_ang": {"Ti": 0.18}, "shortest_distance_to_its_periodic_images_ang": 5.85}, "parts_of_the_energy_eV": {"straining_the_slab": 0.53, "straining_the_adsorbate": 1.06, "between_its_periodic_images_without_the_slab": 0.0, "joining_the_two_in_those_shapes": -3.1}, "rVV10's_term_within_the_whole_eV": -0.77, "bader_charges_e": {"net_on_the_adsorbate's_atoms": 0.19, "at_its_closest_bonds_before_and_after": {"adsorbate N (which had bonds to 1 C, 1 H and 1 Si)": [-1.55, -1.5], "surface Ti (which had bonds to 5 O)": [2.3, 2.32]}}, "dipole_of_the_free_adsorbate_debye": 1.26, "shift_of_the_vacuum_level_on_adsorption_eV": -0.84, "other_relaxed_structures_on_the_first_mesh": [{"binding": "Its H is near enough to the surface's Ti for a long or partial bond.", "closest_bonds": ["adsorbate H (which had bonds to 1 Si) to surface Ti (which had bonds to 5 O), 2.27 Å"], "energy_from_the_same_zero_eV": -0.99}], "structure": {"about": "In Å, from the slab's nearest atom, with z along the outward normal.", "cell_ang": [[15.273, 0.0, 0.0], [-6.36, 12.664, 0.0], [0.0, 0.0, 37.0]], "adsorbate": ["Si 5.07 0.01 2.04", "H 6.01 1.06 1.64", "H 5.02 -0.04 3.51", "C 1.45 1.99 2.17", "C 2.70 1.27 2.68", "C 2.25 0.25 3.74", "C 3.62 2.34 3.27", "N 3.41 0.52 1.55", "H 1.73 2.86 1.59", "H 0.80 1.33 1.59", "H 0.88 2.34 3.04", "H 3.08 -0.32 4.15", "H 1.75 0.77 4.56", "H 1.52 -0.44 3.30", "H 3.05 2.96 3.95", "H 4.00 2.98 2.47", "H 4.46 1.93 3.82", "H 2.83 -0.29 1.31", "C 7.39 -3.39 2.17", "C 6.55 -2.23 2.68", "C 7.53 -1.20 3.27", "C 5.58 -2.77 3.74", "N 5.74 -1.58 1.55", "H 6.80 -4.10 1.59", "H 8.23 -3.02 1.59", "H 7.80 -3.92 3.04", "H 8.12 -0.75 2.47", "H 7.04 -0.40 3.83", "H 8.20 -1.71 3.95", "H 4.96 -3.56 3.30", "H 4.93 -2.00 4.15", "H 6.15 -3.21 4.56", "H 4.99 -2.24 1.31"], "nearest_atoms_of_the_slab": ["O 0.00 0.00 0.00", "O 5.55 -5.03 0.00", "Ti 6.56 -1.21 -0.67", "Ti 3.71 1.37 -0.67", "O 1.99 2.27 -0.72", "O 7.62 -2.82 -0.72", "O 4.77 2.65 0.09", "O 7.72 -0.02 0.09", "O 2.81 -2.49 0.02", "O 2.01 5.04 0.03", "O 10.39 -2.52 0.03", "O 4.81 -0.27 -0.64", "O 5.23 -2.62 -1.38", "O 2.43 -0.09 -1.38", "Ti 9.36 -3.74 -0.86", "Ti 0.91 3.90 -0.87", "Ti 6.36 -4.17 -1.44", "Ti 0.78 0.88 -1.44", "Ti 3.60 -1.62 -1.45", "O 8.02 -5.18 -1.36", "O -0.39 2.44 -1.38", "O 7.25 2.42 -1.30", "Ti 5.58 3.40 -1.36", "Ti 8.39 0.87 -1.36", "O 10.40 -5.37 -0.61", "O -0.82 4.79 -0.62"]}}, "orbital_levels_from_the_vacuum_eV": {"about": "A thin slab's edges differ from a thick crystal's, and may be those of either face. An empty level within 1.2 eV of the vacuum is left out.", "r²SCAN+rVV10": {"clean_slab_over_the_whole_zone": {"highest_filled": -7.74, "lowest_empty": -5.0}, "free_adsorbate": {"highest_filled": -5.37}, "with_the_adsorbate_on_the_mesh": {"highest_filled": -6.75, "lowest_empty": -4.16, "shares_of_those_on_the_adsorbate": [0.81, 0.0]}}, "HSE06": {"clean_slab_over_the_whole_zone": {"highest_filled": -8.47, "lowest_empty": -4.59}, "free_adsorbate": {"highest_filled": -6.06}, "with_the_adsorbate_on_the_mesh": {"highest_filled": -7.4, "lowest_empty": -3.76, "shares_of_those_on_the_adsorbate": [0.83, 0.0]}}}, "notes_on_the_results": {"doubts": ["In the product from another start the highest filled level lies on the slab, and in HSE06 is 3.7 eV above that of the clean one, when both are counted from the vacuum on the slab's far side. That is close to the clean one's gap on the relaxations' mesh (3.9 eV), given that a transfer of charge also shifts the bands. So electrons have probably gone into the slab's conduction band. That energy may then depend more than usual on the coverage and the functional, and a self-trapped state, which could be lower, wasn't searched for."]}, "runs_below": "They are those on the slab with its adsorbate, and any that ran out of memory. The references' had like inputs, and are left out with their warnings. The first steps were stopped after six on purpose, which the DFT code can call a failure.", "run_times": ["relaxations with a learned potential, and not DFT (273 atoms): 37 s on one shared H100.", "search for poses with the learned potential PET-MAD-S 1.6.0 and D3 (273 atoms): 3,173 s on 16 vCPUs (Intel Xeon).", "run in the DFT code that needed more memory, 7 runs: 77 to 563 s each on 8 vCPUs (AMD EPYC).", "r²SCAN+rVV10 first steps from several poses in the DFT code, 3 runs (273 atoms): 528 to 999 s each on 16 vCPUs (AMD EPYC).", "r²SCAN+rVV10 relaxation, 3 runs (273 atoms): 322 to 1,144 s each on 16 vCPUs (AMD EPYC).", "r²SCAN+rVV10 single point, 2 runs (273 atoms): 554 to 705 s each on 16 vCPUs (AMD EPYC).", "run in the DFT code that needed more memory: 476 s on 16 vCPUs (AMD EPYC).", "r²SCAN+rVV10 single point, 2 runs (273 atoms): 545 to 649 s each on 32 vCPUs (AMD EPYC).", "rev-vdW-DF2 and RPBE single points, 2 runs (273 atoms): 179 to 201 s each on 8 vCPUs (AMD EPYC).", "HSE06 single point, 2 runs (273 atoms): 37 to 39 s each on one H200.", "ωB97M-V single point, 2 runs (273 atoms): 68 to 147 s each on one H200.", "rev-vdW-DF2 single point (273 atoms): 453 s on 32 vCPUs (Intel Xeon).", "RPBE single point (273 atoms): 245 s on 32 vCPUs (AMD EPYC)."]}